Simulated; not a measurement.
{"formula": "C4H2ClN3O2", "space_group": "Pna2_1", "property": "relaxed structure and formation energy", "method": {"name": "r²SCAN+rVV10", "program": "dft", "known_error": "On molecular and organic crystals with hydrogen in our tests, none with a Hubbard U, it put 14 formation energies 0.1 eV per atom below their measured enthalpies, and made volumes 5% too small, on average. Its competing phases and elements may have used any of our builds. Put on one zero, their energies agreed within 0.13 meV per atom in nine of ten, but about one magnetic run in fifty ended in another state."}, "notes": ["The hull is built from a list of measured and predicted phases of these elements, in the same method. Most of those were relaxed by a learned potential and then loosely by DFT, which in a few left the potential's cell as it was.", "The cohesive energy is relative to free atoms, and not to free molecules.", "An organic compound can lie far above the hull and still keep, since its bonds change only over high barriers.", "The groups are judged by their atoms' distances, and leave out bonds to metals.", "A label such as C1 counts that element's sites, in the structure's order.", "The formation energy is relative to graphite, H₂ molecules, O₂ molecules, N₂ molecules and Cl₂ molecules.", "Our list of phases has no other structure of this formula, so none was compared.", "In a crystal of molecules, the gap in r²SCAN+rVV10 was typically 35 to 45% narrower than by G₀W₀ in our tests."], "values": {"formation_energy_eV_per_atom": -0.037, "energy_above_hull_meV_per_atom": 512, "cohesive_energy_eV_per_atom": 4.78, "band_gap_eV": 2.8, "gap_is_direct": false, "least_direct_gap_eV": 2.86, "density_g_per_cm3": 1.9, "volume_Å3_per_atom": 11.63, "magnetic_order": "none", "covalent_groups_of_non_metals_per_formula_unit": {"C4H2ClN3O2": 1}, "dimensions_of_bonding": 0, "is_polar": true, "nearest_neighbours_Å": {"C–H": 1.08, "O–N": 1.22, "C–N": 1.33, "C–C": 1.38, "C–Cl": 1.72}, "neighbours": {"C1": "2 N at 1.33 Å (129° apart) and 1 Cl at 1.72 Å", "C2 and C3": "1 H at 1.08 Å, 1 N at 1.33 Å and 1 C at 1.38 to 1.39 Å (N–C–C 120°)", "C4": "2 C at 1.38 and 1.39 Å and 1 N at 1.45 Å", "H1 and H2": "1 C at 1.08 Å", "O1 and O2": "1 N at 1.22 to 1.23 Å", "N1 and N2": "2 C at 1.33 Å (116° apart)", "N3": "2 O at 1.22 and 1.23 Å (125° apart) and 1 C at 1.45 Å", "Cl": "1 C at 1.72 Å"}, "lowest_mixture_of_other_formulas": [{"formula": "CO2", "space_group": "Pa-3", "share_of_atoms": 0.25, "formation_energy_eV_per_atom": -1.384, "structure_is_from": "the Materials Project"}, {"formula": "NH4Cl", "space_group": "P-43m", "share_of_atoms": 0.25, "formation_energy_eV_per_atom": -0.706, "structure_is_from": "the Materials Project"}, {"formula": "C", "share_of_atoms": 0.236}, {"formula": "N2", "space_group": "P4_2/mnm", "share_of_atoms": 0.208, "formation_energy_eV_per_atom": -0.047, "structure_is_from": "the Materials Project"}, {"formula": "C2Cl6", "space_group": "Pnma", "share_of_atoms": 0.056, "formation_energy_eV_per_atom": -0.301, "structure_is_from": "the Materials Project"}], "energy_above_that_mixture_meV_per_atom": 512}, "measured": ["Measured at an unlisted temperature: a = 7.812 Å, b = 13.649 Å and c = 5.711 Å (Kang et al., Acta Crystallographica E, 2007; COD 2216656). The relaxed volume is 8.3% smaller. In the measured cell, the relaxed fractional coordinates put every atom but H within 0.10 Å of its measured place, and every H within 0.28 Å. A measured place of H is often rough, above all where it was found with X-rays, which hardly see H and put it too near the atom that it is bonded to.", "Measured: volume 12.69 Å³/atom (293 K, diffraction)."], "structure": {"cell": {"a": 7.798, "b": 13.115, "c": 5.459}, "sites": [["C", "4a", 0.0694, 0.1331, 0], ["C", "4a", 0.0839, 0.8262, 0.1653], ["C", "4a", 0.1964, 0.9331, 0.4815], ["C", "4a", 0.2173, 0.884, 0.2584], ["H", "4a", 0.0959, 0.7854, -0.0065], ["H", "4a", 0.2025, 0.4794, 0.0597], ["O", "4a", 0.0001, 0.4297, 0.7354], ["O", "4a", 0.1159, 0.3575, 0.4181], ["N", "4a", 0.0498, 0.9244, 0.605], ["N", "4a", 0.0623, 0.1827, 0.7884], ["N", "4a", 0.1217, 0.3913, 0.6276], ["Cl", "4a", 0.2412, 0.6453, 0.6604]], "relaxed_in": "r²SCAN+rVV10", "before_relaxation": {"source": "a measured one from the Crystallography Open Database", "space_group": "Pna2_1", "cell": {"a": 7.812, "b": 13.649, "c": 5.711}, "sites": [["C", "4a", 0.065, 0.1345, 0], ["C", "4a", 0.0843, 0.8286, 0.1802], ["C", "4a", 0.1965, 0.929, 0.4783], ["C", "4a", 0.2164, 0.8839, 0.266], ["H", "4a", 0.0969, 0.7973, 0.0365], ["H", "4a", 0.2139, 0.4658, 0.0392], ["O", "4a", 0.0021, 0.4309, 0.7344], ["O", "4a", 0.1184, 0.3584, 0.439], ["N", "4a", 0.0516, 0.9212, 0.5994], ["N", "4a", 0.0619, 0.1815, 0.7978], ["N", "4a", 0.1234, 0.392, 0.6359], ["Cl", "4a", 0.2463, 0.6474, 0.6584]]}}, "notes_on_the_results": {"notes": ["DFT reaches this structure both by itself and after a learned potential has taken the relaxation's first steps. No distortion of lower symmetry was looked for, except any that an order of spins or orbitals brings, so the crystal may be unstable against one.", "Its volume ends 8% smaller than in the measured structure from which it began. The calculation leaves out thermal and zero-point expansion.", "The strongest bonds, judged by their lengths, form separate C₄H₂O₂N₃Cl groups, and the shortest contact between those is H–O at 2.20 Å. Between atoms other than H it is N–N at 2.91 Å.", "The relaxed crystal is itself among the listed phases, and the Materials Project or the COD lists a sample in its space group.", "No moments survive from a start with parallel spins.", "The band gap is indirect, from the zone-boundary point k = (0, 0.5, 0.5) to the zone-boundary point k = (0.5, 0.5, 0.5). The least direct gap lies at a point near k = (0.38, 0.47, 0.47). Here k is in the reciprocal axes of the conventional cell."]}, "run_times": {"relaxation_and_ground_state": ["The learned potential PET-MAD, first guess at the structure, which DFT may not use (48 atoms): 20 s on 4 vCPUs (Intel Xeon).", "r²SCAN+rVV10 single point, 2 runs (48 atoms, 16 k-points, spin-polarised): 13 to 34 s each on 16 vCPUs.", "r²SCAN+rVV10 relaxation, 4 runs (48 atoms): from 16 s (12 k-points, 8 steps) to 40 s (16 k-points, 12 steps) on 16 vCPUs, summing to 94 s.", "r²SCAN+rVV10 single point with band energies, 5 runs (48 atoms, 24 k-points): from 12 s (bands at 16 k-points) to 29 s (bands at 35 k-points) on 16 vCPUs (AMD EPYC), summing to 98 s.", "Together these used 65 vCPU-minutes."]}}